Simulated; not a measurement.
{"material": "amorphous Fe₆₅Zr₁₅B₁₁C₉", "nominal_atomic_percent": {"B": 11.0, "C": 9.0, "Fe": 65.0, "Zr": 15.0}, "how_its_cells_were_made": "The learned potential PET-OMat-S 1.0 cooled 4 melts of about 100 atoms (starting temperature 2800 to 3200 K) at 77 to 87 K/ps, with its pressure corrected to DFT's, to 45% of their starting temperature, and then to 300 K in a few ps. VASP, in r²SCAN at one k-point, with collinear spin from a ferromagnetic start, then relaxed each glass's atoms and volume at 0 K. So fast a quench leaves more disorder than a real glass has, and the composition may really crystallise or unmix.", "cell": "Number 1 of 3. One cell's values scatter about the glass's.", "atoms_in_the_cell": {"B": 12, "C": 9, "Fe": 66, "Zr": 15}, "structure": {"method": "A learned potential's quench, relaxed in r²SCAN by VASP.", "cubic_cell_side_angstrom": 10.709, "positions_angstrom": {"B": [[7.49, 9.15, 5.43], [3.34, 6.72, 10.36], [9.68, 1.94, 2.44], [8.63, 6.74, 0.18], [7.13, 5.74, 6.42], [4.7, 1.67, 1.76], [5.22, 4.41, 0.31], [9.48, 9.61, 2.82], [2.13, 3.53, 3.11], [10.65, 0.19, 8.46], [9.0, 1.97, 5.46], [7.34, 9.83, 0.3]], "C": [[2.21, 8.79, 5.99], [3.55, 3.69, 8.57], [1.42, 6.66, 2.8], [1.03, 7.28, 8.54], [1.49, 0.4, 0.68], [0.79, 5.05, 6.36], [5.51, 3.05, 5.3], [3.77, 10.39, 9.59], [9.31, 6.94, 5.06]], "Fe": [[9.47, 4.83, 10.48], [7.5, 9.69, 3.33], [8.82, 10.09, 9.58], [9.63, 7.28, 9.04], [2.09, 2.3, 1.12], [2.43, 7.41, 1.44], [1.04, 10.15, 4.61], [7.82, 5.64, 8.52], [5.79, 10.61, 1.62], [4.49, 6.13, 1.3], [5.2, 1.16, 5.82], [7.4, 8.09, 9.48], [8.98, 3.36, 3.87], [0.1, 3.59, 1.91], [6.22, 2.74, 1.04], [8.87, 1.34, 7.94], [8.13, 7.5, 6.61], [3.99, 3.14, 4.25], [9.03, 8.7, 0.97], [4.0, 3.58, 1.85], [1.5, 10.28, 7.2], [4.18, 3.03, 6.88], [2.28, 8.07, 4.12], [7.43, 3.28, 9.5], [1.92, 5.03, 1.61], [0.2, 5.39, 8.26], [8.39, 3.18, 1.37], [5.25, 6.63, 9.71], [9.35, 0.63, 3.97], [2.15, 9.64, 2.02], [7.02, 5.32, 0.16], [9.43, 9.11, 4.93], [7.94, 5.43, 4.49], [3.58, 10.03, 5.78], [9.59, 3.54, 8.5], [0.35, 8.34, 2.77], [1.96, 0.3, 9.49], [2.03, 3.78, 5.38], [2.33, 1.49, 5.86], [3.9, 0.53, 7.79], [5.6, 6.67, 7.36], [6.4, 1.2, 8.07], [0.66, 2.17, 3.95], [3.49, 0.22, 0.74], [8.88, 7.49, 3.26], [9.07, 9.59, 7.28], [3.93, 7.61, 5.82], [0.97, 4.06, 10.31], [8.55, 5.42, 2.1], [3.33, 4.61, 10.23], [7.67, 0.43, 5.8], [5.22, 4.95, 5.7], [7.3, 1.1, 10.34], [10.45, 0.72, 6.22], [6.17, 4.79, 2.56], [9.32, 5.37, 6.49], [10.4, 3.27, 6.16], [4.07, 8.65, 0.26], [8.47, 0.38, 1.58], [5.55, 9.93, 4.49], [10.57, 6.55, 1.23], [4.27, 8.69, 2.8], [5.66, 10.0, 9.8], [0.28, 0.31, 2.21], [1.41, 6.41, 10.14], [5.44, 4.49, 8.59]], "Zr": [[3.07, 8.42, 8.38], [6.19, 7.27, 4.53], [3.28, 0.77, 3.45], [1.57, 2.47, 8.17], [0.46, 7.52, 6.41], [2.88, 5.51, 7.47], [7.34, 3.34, 6.56], [0.13, 5.37, 4.07], [3.41, 5.72, 3.74], [0.59, 9.06, 10.35], [6.6, 7.71, 1.42], [5.98, 9.31, 7.23], [4.54, 2.08, 9.9], [6.67, 1.93, 3.56], [10.23, 1.62, 10.54]]}}, "density": {"method": "The volume that VASP's r²SCAN gave after the learned potential's quench.", "known_error": "Against 31 measured amorphous metals it was 3% high on average, and its root-mean-square error in a change was 9%.", "g_per_cm3": 7.15}}